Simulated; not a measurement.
{"step": "SiCl2OC(CH3)(CHC(CH3)(O))* → acac* + SiCl2*", "abbreviations": {"acac": "acetylacetonate, C5H7O2"}, "face": "CoSi₂(111)", "about": "Part of a network of reactions for the thermal atomic layer deposition of CoSi2 on itself. The slab was cut from the crystal at rev-vdW-DF2's lattice (a = 5.349 Å), and is 10.7 Å thick, with its lowest 50% of atoms held and Si outermost. In rev-vdW-DF2 it had the lowest surface energy of 18 endings of 9 low-index faces that aren't polar, each in its smallest cell, at chemical potentials midway between those of the film's equilibria with its two neighbouring solids. In rev-vdW-DF2's tests of this slab with Cl, CO and an adatom, a finer k-mesh than the energies' moved an energy of adsorption by up to 0.02 eV (1.6%), a wider cell (where the site was the same) by 0.01 eV (1.2%), and more held layers by 0.09 eV (7.5%), where the percentages are of those energies' mean size.", "method": "Plane-wave PAW DFT in our DFT code. rev-vdW-DF2 made the structures and vibrations, from starts that learned potentials proposed, and r²SCAN+rVV10, optB88-vdW and RPBE are single points on those structures. optB88-vdW is close kin to rev-vdW-DF2, so their agreement shows little, and RPBE has no dispersion, so it binds large fragments too weakly. A star marks what is adsorbed. Each fragment is alone in its cell on a clean face, where a film that grows is crowded and rough. Energies are electronic, with no zero-point energy unless they say so. The slab is Co48Si96, with its lowest 72 atoms held, in a cell of 1.49 nm² by 30 Å, with a dipole correction. Its k-mesh is 2×2 shifted for structures and 3×3 shifted for energies, which are extrapolated from a Gaussian smearing of 0.2 eV. Each energy had a search for lower electronic states. rev-vdW-DF2's also tested for a magnet, and the other methods have spin only where it found one. Wavenumbers are with the slab held still, so by the reduced mass the stretch of a bond to one of its atoms is too low, by up to about half where that atom is much the lighter. Reactants and products are each at their lowest found, and apart, from runs that aren't among those timed here. Atoms count as bonded within 1.22 times the sum of their covalent radii plus 0.1 Å, and hollows of different stacking aren't told apart.", "search": "The learned potential PET-MAD began 18 scans and 40 guesses with the bonds half made, and refined the lowest, which it also tried at 24 other places. Another learned potential climbed from 32 copies of the lowest tops. DFT tried 1 of the lowest paths, and a lower one may exist. Moves between sites and conformers are taken to be faster than the step. One calculator jumped between all these structures, which is the likely cause of any warning on its trajectory's energy.", "known_errors": ["Against 15 barriers of small molecules on Ru, Rh, Ir and NiAl, derived from measurements (three are those of functionals that match molecular beams, one of them RPBE), the mean absolute error was 0.41 eV (46% of the mean size) in rev-vdW-DF2, 0.50 (55%) in r²SCAN+rVV10, 0.35 (39%) in optB88-vdW and 0.16 (18%) in RPBE. On average rev-vdW-DF2 put the 7 from the gas 0.56 eV (77%) too low, the 5 splittings on the surface 0.29 eV (31%) too low and the 3 recombinations 0.28 eV (22%) too high. In rev-vdW-DF2, 29 differences between them of over 0.2 eV (0.87 on average) were 58% off, and 86% had the right sign. So rev-vdW-DF2 missed our pass mark (0.2 eV and 25%, with differences under 50% off and 85% right in sign). RPBE met it. Trends between faces are barely tested. No measured case had a halogen, a precursor or a large ligand, or was on Mo or a silicide.", "A random 162 steps were searched again on PET-MAD alone, about three times as hard and from another seed. In rev-vdW-DF2 its top was over 0.1 eV lower (about 14% of a typical barrier) in 24, and that much higher in 11. Only 10 of the lower ones were converged saddles that lead to the products, and those were at most 0.5 eV lower.", "As a test of the program alone, VASP made r²SCAN+rVV10 single points on the same structures for 1099 steps of smaller fragments without spin. Its barriers differed from our DFT code's by a mean 0.004 eV (0.6% of their mean size), and by at most 0.03."], "outcome": "The top is a saddle that was converged on DFT's forces, with a negative curvature along its mode. DFT relaxations from its two sides gave the structures before and after it. Those could stop at 0.05 eV/Å, so either may be a shelf and no true minimum.", "top_above_the_reactants_eV": {"rev-vdW-DF2": 0.63, "r²SCAN+rVV10": 0.81, "optB88-vdW": 0.49, "RPBE": 0.23, "range": "0.58 eV, 107% of their mean size (0.32 eV without RPBE)"}, "reaction_energy_eV": {"rev-vdW-DF2": 0.54, "r²SCAN+rVV10": 0.62, "optB88-vdW": 0.42, "RPBE": -0.04, "range": "0.66 eV, 163% of their mean size (0.20 eV without RPBE)", "signs": "differ, but only by RPBE's"}, "rates": {"about": "By transition-state theory, at kT/h over the highest in free energy of the top and the two sides, with no tunnelling, diffusion or count of equivalent paths. Where two fragments meet, a constant is per site, and is to be multiplied by both coverages. The adsorbate's atoms vibrate harmonically on a rigid slab, with imaginary modes and those under 50 cm⁻¹ raised to that, which understates the entropy of what is loosely bound.", "°C": [200, 300, 400], "forward": {"rev-vdW-DF2_zero_point_change_to_the_top_eV": -0.04, "rev-vdW-DF2_prefactor_over_the_top_at_300_°C_per_s": "2.0e+14", "log10_rate_constant_per_s": {"rev-vdW-DF2": [7.9, 9.1, 10.0], "r²SCAN+rVV10": [6.0, 7.5, 8.6], "optB88-vdW": [9.4, 10.3, 11.0], "RPBE": [12.2, 12.6, 13.0], "range": [6.2, 5.1, 4.4], "range_without_RPBE": [3.4, 2.8, 2.4]}}, "backward": {"rev-vdW-DF2_zero_point_change_to_the_top_eV": -0.01, "rev-vdW-DF2_prefactor_over_the_top_at_300_°C_per_s": "9.9e+11", "log10_rate_constant_per_s": {"rev-vdW-DF2": [11.2, 11.4, 11.5], "r²SCAN+rVV10": [10.1, 10.4, 10.7], "optB88-vdW": [11.4, 11.5, 11.6], "RPBE": [9.2, 9.7, 10.1], "range": [2.2, 1.8, 1.5], "range_without_RPBE": [1.3, 1.1, 0.9]}}}, "in_rev-vdW-DF2": {"apart": {"SiCl2OC(CH3)(CHC(CH3)(O))*": "O to 1 Si; C to 1 Co; C to 1 Si; Si to 1 Co and 2 Si; Cl to 1 Si", "acac*": "O to 1 Si (×2)", "SiCl2*": "Si to 1 Co and 1 Si"}, "along_the_path": {"before": {"eV_against_the_top_on_the_structures_mesh": -0.48, "parting_O14–Si15_Å": 1.75, "bonded": "O to 1 Si; Si to 1 Co and 1 Si"}, "top": {"eV_against_the_top_on_the_structures_mesh": 0.0, "parting_O14–Si15_Å": 2.36, "bonded": "O to 1 Si (×2); Si to 1 Co and 2 Si"}, "after": {"eV_against_the_top_on_the_structures_mesh": -0.19, "parting_O14–Si15_Å": 3.12, "bonded": "O to 1 Si (×2); Si to 1 Co and 1 Si"}}, "at_the_top": {"bonds_to_the_slab_Å": {"O6–Si(s)": [1.75], "O14–Si(s)": [1.82], "Si15–Co(s)": [2.15], "Si15–Si(s)": [2.73, 2.78]}, "own_bonds_Å": {"C1–C5": 1.49, "C5–O6": 1.31, "C5–C7": 1.4, "C7–C9": 1.39, "C9–C10": 1.48, "C9–O14": 1.33, "Si15–Cl16": 2.08, "Si15–Cl17": 2.09}, "bader_charge_e": -0.86, "bader_charges_e": {"C1": 0.01, "C5": 0.7, "O6": -1.33, "C7": -0.01, "C9": 0.62, "C10": 0.01, "O14": -1.34, "Si15": 1.64, "Cl16": -0.72, "Cl17": -0.73}, "work_function_eV": {"clean": 5.15, "with_it": 4.29}, "d_band_centre_of_the_bonded_atoms_when_clean_eV": -1.25, "largest_move_of_a_slab_atom_Å": 0.26, "wavenumbers_cm-1": "120i 42 48 55 61 91 104 113 130 137 140 155 168 185 196 241 275 324 353 418 475 488 519 527 607 614 816 897 930 986 998 1001 1010 1153 1243 1291 1339 1344 1359 1395 1398 1417 1444 1524 2875 2887 2962 2966 3050 3053 3102", "structure_Å": "C1 0.00 0.00 3.27; H2 -0.75 0.10 4.07; H3 -0.39 -0.65 2.47; H4 0.90 -0.51 3.66; C5 0.39 1.31 2.68; O6 1.25 1.26 1.70; C7 -0.14 2.52 3.14; H8 -0.87 2.45 3.95; C9 0.17 3.81 2.71; C10 -0.49 5.01 3.28; H11 -0.85 5.65 2.46; H12 0.24 5.62 3.83; H13 -1.33 4.75 3.95; O14 1.11 4.04 1.80; Si15 3.33 4.83 1.71; Cl16 4.10 3.54 3.14; Cl17 2.78 6.45 2.91; Si(s) 1.27 0.82 0.00; Si(s) 1.13 4.53 0.04; Co(s) 3.40 4.60 -0.42; Si(s) 4.59 6.56 0.01"}}, "notes": ["Whatever has over nine atoms other than H is in a wider cell than the rest. Each energy is taken against its own cell's clean slab."], "run_times": ["a search for a fragment's poses with the learned potential PET-MAD (161 atoms): 1,946 s on 16 vCPUs (AMD EPYC).", "a search for a step's saddles with the learned potential PET-MAD (161 atoms): 3,111 s on 16 vCPUs (AMD EPYC).", "rev-vdW-DF2 search for a saddle and its ends in our DFT code, with the learned potential PET-MAD choosing the steps (161 atoms): 1,726 s on 16 vCPUs (AMD EPYC).", "rev-vdW-DF2 relaxation of a slab in our DFT code (144 atoms): 66 s on 16 vCPUs (AMD EPYC).", "rev-vdW-DF2 single point on a slab in our DFT code, with a search for lower electronic states, 3 runs (144 to 161 atoms): 41 to 1,055 s each on 16 vCPUs (AMD EPYC).", "r²SCAN+rVV10 single point on a slab in our DFT code, with a search for lower electronic states, 2 runs (144 to 161 atoms): 256 to 588 s each on 16 vCPUs (AMD EPYC).", "optB88-vdW single point on a slab in our DFT code, with a search for lower electronic states, 2 runs (144 to 161 atoms): 76 to 143 s each on 16 vCPUs (AMD EPYC).", "RPBE single point on a slab in our DFT code, with a search for lower electronic states, 2 runs (144 to 161 atoms): 65 to 119 s each on 16 vCPUs (AMD EPYC).", "searches for saddles and their ends with a learned potential, and not DFT (161 atoms): 31 s on one shared H100.", "rev-vdW-DF2 force constants of an adsorbate by finite differences in our DFT code, 3 runs (161 atoms): 1,231 to 1,745 s each on 16 vCPUs (AMD EPYC)."]}